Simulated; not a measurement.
{"formula": "Ag3VTe4", "space_group": "P-43m", "property": "Pockels effect", "method": {"name": "r²SCAN perturbation theory for χ⁽²⁾, the Raman tensors and the Born charges, and r²SCAN+rVV10 finite displacements for the vibrations at Γ, in a clamped cell at 0 K and at low optical frequency", "program": "The DFT code, with our own scripts for combining those by Veithen, Gonze and Ghosez's formula", "known_error": "In our tests on three crystals whose gaps in r²SCAN are under 1.5 eV, CdSe's r was 0.9 times the measured one, GaAs's 1.4 times, and CuCl's had the wrong sign."}, "notes": ["r is in Voigt's notation, with x, y and z along a, b and c. Symmetry gives the entries that aren't listed, and all change sign in the inverted crystal.", "Each largest value is over all polarisations of the light and directions of the field. The field's sense, which isn't given, is the one that makes r positive, and its parts' signs follow that.", "A field E changes the refractive index n by −n³rE/2.", "A direction in square brackets is a lattice vector's.", "The values leave out spin–orbit coupling.", "The remaining notes are on the crystal's structure and ground state.", "r²SCAN+rVV10 puts Cu's and Ag's filled d levels too high, so such a compound's gap is typically 0.6 to 1.1 eV too narrow, and can close."], "values": {"largest_r_pm_per_V": 0.42, "largest_n3r_pm_per_V": 9.82, "largest_n3r_over_the_permittivity_along_the_field_pm_per_V": 1.06, "of_the_largest_r": {"light_polarised": "along [111]", "field": "along [111]", "electrons_part_pm_per_V": -0.09, "ions_part_pm_per_V": 0.51, "clamped_permittivity_along_the_field": 9.27, "vibrations_that_give_most": [{"frequency_cm-1": 73, "part_pm_per_V": 0.49, "kinetic_energy": "57% on Te and 41% on Ag"}, {"frequency_cm-1": 126, "part_pm_per_V": 0.19, "kinetic_energy": "74% on Ag and 17% on Te"}, {"frequency_cm-1": 258, "part_pm_per_V": -0.19, "kinetic_energy": "83% on V and 15% on Te"}]}, "r_pm_per_V": {"r41": -0.36}, "electrons_parts_pm_per_V": {"r41": 0.08}, "ions_parts_pm_per_V": {"r41": -0.44}, "refractive_index": 2.868}, "structure": {"cell": {"a": 6.316}, "sites": [["Ag", "3c", 0, 0.5, 0.5], ["V", "1b", 0.5, 0.5, 0.5], ["Te", "4e", 0.2602, 0.2602, 0.2602]], "relaxed_in": "r²SCAN+rVV10", "starting_structure": "a calculated one, made by putting other elements into a structure from the Materials Project or the Crystallography Open Database and relaxing it with the learned potential PET-OMat"}, "ground_state": {"method": "r²SCAN+rVV10", "program": "dft", "energy_above_hull_meV_per_atom": 105, "magnetic_order": "none"}, "notes_on_the_results": {"notes": ["The electrons' response keeps r²SCAN's own gap, which is about 0.7 eV on its k-mesh, though a mesh can miss the band edges. The cell is clamped, as above its acoustic resonances, so the part that a piezoelectric strain adds is left out.", "The product n³r is largest for about the same light and field as r.", "The ratio of n³r to the clamped permittivity along the field is largest for about the same light and field as r."]}, "run_times": {"this_property": ["r²SCAN DFPT Raman tensors and χ⁽²⁾ with their ground state (8 atoms, 4×4×4 k-mesh, 6×6×6 k-mesh for the density and further k-points of its own for the field's response): 72 s on 16 vCPUs (AMD EPYC).", "r²SCAN+rVV10 finite-difference Γ-point phonons with their ground state (8 atoms, 5×5×5 k-mesh): 24 s on 16 vCPUs (AMD EPYC).", "r²SCAN DFPT permittivity and Born charges with their ground state (8 atoms, 5×5×5 k-mesh, further k-points of its own for the field's response): 22 s on 16 vCPUs (AMD EPYC).", "Together these used 31 vCPU-minutes."]}}